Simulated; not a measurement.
{"formula": "SrLa4Zn5", "space_group": "P4/mmm", "property": "plasma frequency and Fermi velocity", "method": {"name": "r²SCAN", "program": "The DFT code and BoltzTraP2 26.3.1", "known_error": "In our tests on 28 metals, its plasma frequencies missed the measured ones by 13% in the median and were mostly too high, most of all in the magnets Fe and FeSn, at 1.7 and 2.6 times the measured."}, "notes": ["BoltzTraP2 interpolated the bands from 507 irreducible k-points. The sums over the Fermi surface are at 300 K, without spin–orbit coupling. The plasma frequency is Drude's, unscreened. All electrons are taken to have one mean free path λ, which isn't calculated. Correlations that make electrons heavier are left out.", "These are the figures of the magnetic order that is given, and can change much with that order."], "caution": "The crystal's structure or ground state is in some doubt; see the notes after the results.", "structure": {"cell": {"a": 3.779, "c": 18.898}, "sites": [["Sr", "1a", 0, 0, 0], ["La", "2g", 0, 0, 0.2047], ["La", "2g", 0, 0, 0.4004], ["Zn", "1d", 0.5, 0.5, 0.5], ["Zn", "2h", 0.5, 0.5, 0.1103], ["Zn", "2h", 0.5, 0.5, 0.303]], "relaxed_in": "r²SCAN", "starting_structure": "a calculated one, made by putting other elements into a structure from the Materials Project or the Crystallography Open Database and relaxing it with the learned potential PET-OMat"}, "values": {"plasma_frequency_eV": 3.54, "rms_fermi_velocity_1e5_m_per_s": 4.1, "resistivity_times_mean_free_path_1e-16_ohm_m2": 18.6, "lowest_plasma_frequency_eV": 2.94, "highest_plasma_frequency_eV": 3.81, "resistivity_times_mean_free_path_along_best_axis_1e-16_ohm_m2": 15.9, "resistivity_times_mean_free_path_along_worst_axis_1e-16_ohm_m2": 28.3, "spin_polarisation_of_current_percent": 0}, "ground_state": {"method": "r²SCAN", "program": "dft", "energy_above_hull_meV_per_atom": 16, "magnetic_order": "ferrimagnetic", "kind_of_order_is_decided_in_this_method": false}, "notes_on_the_results": {"notes": ["The plasma frequency is 3.81 eV in the ab plane and 2.94 along c, with a root mean square of 3.54.", "The resistivity times λ is 15.9 × 10⁻¹⁶ Ω m² in the ab plane and 28.3 along c, with a harmonic mean of 18.6.", "The mean plasma frequency is 2.50 eV for the spin of the positive moments and 2.51 eV for the spin of the negative moments, which add in squares. In these sums the two spins have 0.36 and 0.41 states per eV and atom, with root-mean-square velocities of 4.22 and 3.99 × 10⁵ m/s. With one relaxation time, the current's spin polarisation is 0%.", "The remaining notes are on the crystal's structure and ground state.", "The magnetic order is undecided, since the lowest states are too close to rank with confidence. DFT often gives a metal weak moments that the real one lacks, so this one's may not be real."]}, "run_times": {"this_property": ["r²SCAN single point with band energies, 7 runs (10 atoms, 324 k-points, spin-polarised): from 21 s (bands at 44 k-points) to 46 s (bands at 320 k-points) on 16 vCPUs (AMD EPYC), summing to 4.0 min.", "BoltzTraP2, band interpolation and Boltzmann transport, 4 runs (10 atoms, 20 bands): from 8 s (44 irreducible k-points) to 12 s (507 irreducible k-points) on 4 vCPUs (AMD EPYC), summing to 37 s.", "Together these used 67 vCPU-minutes."]}}